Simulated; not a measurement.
{"formula": "Sc3AlO6", "space_group": "Cmc2_1", "property": "relaxed structure and formation energy", "method": {"name": "r²SCAN", "program": "dft", "known_error": "On oxides and halides in our tests, it missed measured formation enthalpies by 0.07 eV per atom and volumes by 1% on average. Its competing phases and elements may have used one too. Put on one zero, their energies agreed within 0.13 meV per atom in nine of ten, but about one magnetic run in fifty ended in another state."}, "notes": ["A learned potential took the relaxation's first steps, and DFT finished it. No distortion of lower symmetry was looked for, except any that an order of spins or orbitals brings, so the crystal may be unstable against one.", "The hull is built from a list of measured and predicted phases of these elements, in the same method. Most of those were relaxed by a learned potential and then loosely by DFT, which in a few left the potential's cell as it was.", "In our tests the cohesive energies of 22 transition metals missed by 0.4 eV per atom on average, and a compound carries its elements' errors in proportion.", "A label such as Sc1 counts that element's sites, in the structure's order.", "The formation energy is relative to hcp Sc (ferromagnetic in r²SCAN, unlike the real metal; the moments lower that metal by about 40 meV per Sc atom), fcc Al and O₂ molecules.", "The gap in r²SCAN is typically 20 to 30% too narrow, by our tests."], "values": {"formation_energy_eV_per_atom": -3.649, "energy_above_hull_meV_per_atom": 73, "cohesive_energy_eV_per_atom": 6.92, "band_gap_eV": 4.7, "gap_is_direct": true, "least_direct_gap_eV": 4.7, "density_g_per_cm3": 3.94, "volume_Å3_per_atom": 10.87, "magnetic_order": "none", "dimensions_of_bonding": 3, "is_polar": true, "nearest_neighbours_Å": {"Al–O": 1.75, "Sc–O": 2.04}, "neighbours": {"Sc1 and Sc2": "7 O at 2.04 to 2.38 Å", "Al": "4 O (1 at 1.75, 2 at 1.76 and 1 at 1.77 Å) [AlO₄ tetrahedron, angles 97 to 120°]", "O1 and O3": "1 Al at 1.75 to 1.76 Å and 3 Sc at 2.08 to 2.29 Å", "O2": "1 Al at 1.77 Å and 4 Sc (2 at 2.37 and 2 at 2.38 Å)", "O4": "4 Sc at 2.04 to 2.17 Å"}, "shortest_distances_of_other_pairs_Å": {"Sc–Al": 2.97, "Sc–Sc": 3.17}, "lowest_mixture_of_other_formulas": [{"formula": "Sc2O3", "space_group": "Ia-3", "share_of_atoms": 0.75, "formation_energy_eV_per_atom": -3.857, "structure_is_from": "the Materials Project"}, {"formula": "Al2O3", "space_group": "R-3c", "share_of_atoms": 0.25, "formation_energy_eV_per_atom": -3.308, "structure_is_from": "the Materials Project"}], "energy_above_that_mixture_meV_per_atom": 72}, "structure": {"cell": {"a": 8.264, "b": 10.385, "c": 5.065}, "sites": [["Sc", "4a", 0, 0.1003, 0], ["Sc", "8b", 0.192, 0.3962, 0.0557], ["Al", "4a", 0, 0.3023, 0.585], ["O", "4a", 0, 0.2861, 0.2408], ["O", "4a", 0, 0.4574, 0.7288], ["O", "8b", 0.1595, 0.2305, 0.7631], ["O", "8b", 0.1618, 0.0227, 0.2779]], "relaxed_in": "r²SCAN", "before_relaxation": {"source": "a calculated one from the Alexandria database", "space_group": "Cmc2_1", "cell": {"a": 8.338, "b": 10.486, "c": 5.105}, "sites": [["Sc", "4a", 0, 0.1001, 0], ["Sc", "8b", 0.1922, 0.3961, 0.0566], ["Al", "4a", 0, 0.3025, 0.5854], ["O", "4a", 0, 0.2863, 0.2407], ["O", "4a", 0, 0.4574, 0.7293], ["O", "8b", 0.1595, 0.2303, 0.7632], ["O", "8b", 0.1618, 0.0223, 0.2787]]}}, "notes_on_the_results": {"notes": ["Through its 7 O, Sc1 shares edges with 8 Sc and 1 Al, and corners with 2 Sc and 1 Al. Through its 7 O, Sc2 shares a face with 1 Sc, edges with 5 Sc and 1 Al, and corners with 5 Sc and 3 Al. Through its 4 O, Al shares edges with 3 Sc, and corners with 7 Sc.", "The crystal lies 73 meV per atom above another structure of this formula, one from Alexandria in space group R-3. That structure has a formation energy of −3.721 eV per atom and 11.0 Å³ per atom, and is listed with 20 atoms in its primitive cell. On its own mesh of k-points, that structure's gap is 5.0 eV in r²SCAN.", "The relaxed crystal is itself among the listed phases, one built by analogy.", "No moments survive from a start with parallel spins.", "The band gap is direct, at the zone-boundary point k = (0, 1, 0). The valence bands are as high at a point near k = (0.17, 1, 0), to within 0.01 eV. Here k is in the reciprocal axes of the conventional cell."]}, "run_times": {"relaxation_and_ground_state": ["The learned potential PET-MAD, first guess at the structure, which DFT may not use (20 atoms): 15 s on 4 vCPUs (AMD EPYC).", "r²SCAN single point, 2 runs (20 atoms): 25 s (48 k-points, spin-polarised) and 38 s (192 k-points) on 4 vCPUs (AMD EPYC).", "r²SCAN relaxation (20 atoms, 48 k-points, 5 steps): 31 s on 4 vCPUs (AMD EPYC).", "r²SCAN single point with band energies (20 atoms, 48 k-points, bands at 70 k-points): 14 s on 16 vCPUs (AMD EPYC).", "r²SCAN single point with band energies (20 atoms, 48 k-points, bands at 24 k-points): 27 s on 4 vCPUs (AMD EPYC).", "Together these used 13 vCPU-minutes."]}}